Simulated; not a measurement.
{"formula": "CaLaPTe", "space_group": "R3m", "property": "piezoelectric response", "method": {"name": "r²SCAN+rVV10, from the Berry phases and stresses of strained cells, the Born charges and the vibrations at Γ, at 0 K, with the response to a field in r²SCAN", "program": "dft", "known_error": "In our tests of r²SCAN on three crystals like wurtzite, d₃₃ was 2 to 20% from the measured one, and a soft crystal's coefficients, or those whose electrons' and atoms' parts largely cancel, can be much further off."}, "notes": ["The coefficients are the independent ones of one domain, in Voigt's notation, with x along a and y in the plane of a and b. e is for a held strain, and d for a free crystal. Both change sign in the inverted crystal.", "The values leave out spin–orbit coupling.", "The remaining notes are on the crystal's structure and ground state.", "Without spin–orbit coupling, a narrow gap in r²SCAN+rVV10 of a compound of Sb, Te, Hg or Tl can be too wide as well as too narrow.", "With spin–orbit coupling a gap in r²SCAN+rVV10 is usually too narrow, so it needn't be nearer the real one than the gap without."], "structure": {"cell": {"a": 4.367, "c": 21.616}, "sites": [["Ca", "3a", 0, 0, 0], ["La", "3a", 0, 0, 0.4789], ["P", "3a", 0, 0, 0.7426], ["Te", "3a", 0, 0, 0.2436]], "relaxed_in": "r²SCAN+rVV10", "starting_structure": "a calculated one from the Alexandria database"}, "values": {"largest_longitudinal_e_C_per_m2": 0.22, "largest_longitudinal_d_pC_per_N": 2.5, "largest_shear_d_pC_per_N": 4.3, "size_of_hydrostatic_d_pC_per_N": 0.1, "largest_longitudinal_g_mV_m_per_N": 19.2, "largest_thickness_coupling_k2_percent": 0.2, "largest_shear_thickness_coupling_k2_percent": 0.5, "largest_clamped_film_e31f_C_per_m2": 0.21, "largest_harvesting_figure_GPa": 0.29, "e_C_per_m2": {"e15": -0.17, "e22": 0.11, "e31": -0.09, "e33": 0.12}, "d_pC_per_N": {"d15": -3.5, "d22": 1.0, "d31": -1.3, "d33": 2.5}, "elastic_constants_GPa": {"C11": 102, "C12": 30.5, "C13": 36.7, "C33": 87.5, "C44": 41.2, "C14": 11.2}}, "ground_state": {"method": "r²SCAN+rVV10", "program": "dft", "energy_above_hull_meV_per_atom": 57, "magnetic_order": "none"}, "notes_on_the_results": {"notes": ["The longitudinal e is largest in size along (x, y, z) = (0.00, −0.91, 0.42), at −0.22 C/m². Of that, +0.16 comes from the electrons with the atoms held, and −0.38 from the atoms' shifts, to which the vibration at 217 cm⁻¹ (82% P and 12% Ca, by kinetic energy) gives −0.44.", "A plate's most nearly longitudinal thickness vibration has a coupling k² of up to 0.2%, with the plate's normal along (x, y, z) = (0.00, −0.92, 0.39). Along it, the static permittivity with the cell held is 18.1, and the stiffness against stretching is 120 GPa. A shear thickness vibration's k² is up to 0.5%, with the normal along a. Its motion is along (x, y, z) = (0.00, 0.62, 0.79), with an e of 0.20 C/m² in size and a stiffness at zero field of 50.1 GPa. The static permittivity along that normal is 18.7.", "In a film that its substrate holds in the plane, the transverse coefficient e₃₁,f, which is the charge on its faces for a stretch in the plane, is up to 0.21 C/m² in size, with the film's normal along (x, y, z) = (0.00, 0.77, 0.64). With that normal, e₃₁,f is +0.21 C/m² for a stretch along (x, y, z) = (0.00, −0.64, 0.77), against −0.10 for one across that. Of the +0.21, −0.07 comes from the electrons with the atoms held, and +0.28 from the atoms' shifts, to which the vibration at 217 cm⁻¹ (82% P and 12% Ca, by kinetic energy) gives +0.30. The harvesting figure e₃₁,f²/ε is up to 0.29 GPa, with the normal along (x, y, z) = (0.00, 0.76, 0.65), where the film's relative permittivity is 17.1.", "In size, the largest longitudinal d is 2.5 pC/N, along c. The largest voltage coefficient g of a plate with electrodes on its faces, which is d over the free crystal's permittivity, both along its normal, is 19.2 mV m/N, along c. The largest shear coefficient of any cut is 4.3 pC/N in size, with the field along (x, y, z) = (0.00, −0.53, 0.85), and the shear in a plane that contains the field. The hydrostatic coefficient, which is the polarisation that an equal pressure on all sides gives, is 0.1 pC/N in size. For a field along the polar axis, in whichever sense gives the larger result, the least of the three principal strain coefficients is −1.3 pC/N."]}, "run_times": {"this_property": ["r²SCAN+rVV10 finite-difference Γ-point phonons with their ground state (4 atoms, 108 k-points): 23 s on 4 vCPUs (AMD EPYC).", "r²SCAN DFPT permittivity and Born charges with their ground state (4 atoms, 108 k-points, 256-point k-mesh for the density and further k-points of its own for the field's response): 35 s on 4 vCPUs (AMD EPYC).", "r²SCAN+rVV10 single point with Berry-phase polarisation, 5 runs (4 atoms, 8×8×8 k-mesh): 6 to 39 s each on 4 vCPUs, summing to 81 s.", "Together these used 9.3 vCPU-minutes."]}}